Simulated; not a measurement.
{"formula": "FeCu2Al4", "space_group": "I4/mmm", "property": "relaxed structure and formation energy", "method": {"name": "r²SCAN", "program": "dft", "known_error": "On magnetic metals in our tests, it missed measured formation enthalpies by 0.08 eV per atom and volumes by 2% on average. Its competing phases and elements may have used any of our builds. Put on one zero, their energies agreed within 0.13 meV per atom in nine of ten, but about one magnetic run in fifty ended in another state."}, "notes": ["A learned potential took the relaxation's first steps, and DFT finished it. No distortion of lower symmetry was looked for, except any that an order of spins or orbitals brings, so the crystal may be unstable against one.", "The hull is built from a list of measured and predicted phases of these elements, in the same method. Most of those were relaxed by a learned potential and then loosely by DFT, which in a few left the potential's cell as it was.", "In our tests the cohesive energies of 22 transition metals missed by 0.4 eV per atom on average, and a compound carries its elements' errors in proportion.", "The states at the Fermi level are averaged over about 0.1 eV.", "The formation energy is relative to ferromagnetic bcc Fe, fcc Cu and fcc Al.", "r²SCAN puts the magnetic metals Cr, Fe and Co too low in energy beside many of their compounds, so one that has been made can seem unstable, most of all where that element is among its competing phases. In our tests, the formation energies of CoSb, Co₂P, Zr₂Co, HfCo₂, FeGe, FeSi and Cr₃Si lay about 0.1 to 0.2 eV per atom above measured ones, but those of Pt's alloys with Cr or Fe (CrPt₃, FePt, FePt₃ and Fe₃Pt) lay about as far below.", "r²SCAN can give a metal moments that are too large, or that the real one lacks, and can choose the wrong order."], "values": {"formation_energy_eV_per_atom": -0.207, "energy_above_hull_meV_per_atom": 52, "cohesive_energy_eV_per_atom": 4.04, "band_gap_eV": 0.0, "states_at_fermi_level_per_eV_per_atom": 0.3, "unenhanced_sommerfeld_coefficient_mJ_per_K2_per_mol_of_atoms": 0.7, "density_g_per_cm3": 4.93, "volume_Å3_per_atom": 13.98, "magnetic_order": "antiferromagnetic", "kind_of_order_is_decided_in_this_method": true, "net_moment_μB_per_formula_unit": 0.0, "dimensions_of_bonding": 3, "is_polar": false, "nearest_neighbours_Å": {"Fe–Al": 2.45, "Cu–Al": 2.53}, "neighbours": {"Fe": "8 Al at 2.45 Å and 2 Cu at 2.83 Å", "Cu": "8 Al (4 at 2.53 and 4 at 2.64 Å), 1 Fe at 2.83 Å and 4 Cu at 2.90 Å", "Al": "2 Fe at 2.45 Å, 4 Cu (2 at 2.53 and 2 at 2.64 Å) and 5 Al (1 at 2.70 and 4 at 2.90 Å)"}, "lowest_mixture_of_other_formulas": [{"formula": "CuAl", "space_group": "C2/m", "share_of_atoms": 0.571, "formation_energy_eV_per_atom": -0.238, "structure_is_from": "the Materials Project"}, {"formula": "FeAl2", "space_group": "I4/mmm", "share_of_atoms": 0.429, "formation_energy_eV_per_atom": -0.251, "structure_is_by_analogy": true}], "energy_above_that_mixture_meV_per_atom": 36}, "structure": {"cell": {"a": 4.095, "c": 11.67}, "sites": [["Fe", "2a", 0, 0, 0], ["Cu", "4e", 0, 0, 0.2423], ["Al", "8g", 0, 0.5, 0.1155]], "relaxed_in": "r²SCAN", "before_relaxation": {"source": "a calculated one from the Alexandria database", "space_group": "I4/mmm", "cell": {"a": 4.086, "c": 11.808}, "sites": [["Fe", "2a", 0, 0, 0], ["Cu", "4e", 0, 0, 0.2397], ["Al", "8g", 0, 0.5, 0.1121]]}}, "notes_on_the_results": {"notes": ["The crystal lies 52 meV per atom above another structure of this formula, one built by analogy with a form of FeNi₂Al₄, in space group R-3m. That structure has a formation energy of −0.259 eV per atom and 13.8 Å³ per atom, and is listed with 7 atoms in its primitive cell. On its own mesh of k-points, that structure's gap is zero in r²SCAN.", "The relaxed crystal is itself among the listed phases, one from Alexandria.", "Its electrons could fill whole bands, but these overlap the next by at least 1.00 eV."]}, "run_times": {"relaxation_and_ground_state": ["The learned potential PET-OMat, first guess at the structure, which DFT may not use (7 atoms): 10 s on 4 vCPUs (AMD EPYC).", "r²SCAN single point, 3 runs (7 atoms, spin-polarised): from 5 s (100 k-points) to 13 s (864 k-points) on 4 vCPUs, summing to 27 s.", "r²SCAN single point (14 atoms, 288 k-points, spin-polarised, light settings): 16 s on 16 vCPUs (Intel Xeon).", "r²SCAN relaxation (7 atoms, 400 k-points, spin-polarised, 6 steps): 13 s on 16 vCPUs (AMD EPYC).", "r²SCAN single point, 8 runs (light settings): from 4 s (7 atoms, 400 k-points) to 13 s (14 atoms, 128 k-points, spin-polarised) on 4 vCPUs (AMD EPYC), summing to 76 s.", "r²SCAN single point, 4 runs (14 atoms, spin-polarised): from 10 s (144 k-points, light settings) to 11 s (432 k-points) on 16 vCPUs (AMD EPYC), summing to 42 s.", "r²SCAN relaxation (14 atoms, 200 k-points, spin-polarised, 5 steps): 16 s on 16 vCPUs (AMD EPYC).", "r²SCAN single point with band energies (14 atoms, 432 k-points, bands at 179 k-points, spin-polarised): 28 s on 16 vCPUs (AMD EPYC).", "Together these used 38 vCPU-minutes."]}}